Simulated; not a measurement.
{"series": "Crystals of M(C11H20N3)(iPr-guan)(NMe2)2 (C11H20N3 is CC(C)(C)n1ccn(C(C)(C)C)c1=[N-]; iPr-guan is CC(C)N=C(N(C)C)[N-]C(C)C; NMe2 is C[N-]C)", "what_changes": "the metal M, or the crystal's form", "about": "These values are gathered from the members' own records, and the series may have further members that aren't given here. A pair of members is compared in the methods that have both. The methods disagree on it if two put it in opposite orders, each by more than any stated margin, and it's otherwise too close to tell if one is within that margin. Signs are counted likewise. A percentage is null where the mean size is within the margin. Agreement between methods doesn't show that they're right.", "quantities": [{"quantity": "the static energy of sublimation, in kJ/mol", "methods_and_checks": ["Plane-wave PAW DFT in VASP 6.6.1, at 520 eV, without spin–orbit coupling. rev-vdW-DF2 relaxed the crystal, with its cell and in its starting symmetry unless a mode at Γ proved clearly unstable, and the free molecule. r²SCAN-D4, r²SCAN+rVV10 and, in all but the dearest crystals, PBE0-D4 are single points on those structures. The compound is taken to stay this crystal and to evaporate whole: melting, other crystal forms, the loss of a ligand and decomposition weren't calculated, so a value doesn't show that it can be sublimed. In a check against measurements, rev-vdW-DF2 met our marks for enthalpies and temperatures, but missed our mark for changes between like compounds. They're mostly halides, carbonyls, cyclopentadienyls and β-diketonates, with no amide or alkoxide. Some vibrations, single points and gases' shapes were redone after its first scores. On 69 measured crystals the enthalpy's mean error was 13% in rev-vdW-DF2, 13% in r²SCAN-D4, 19% in r²SCAN+rVV10 and 11% in PBE0-D4, with biases of +8%, +3%, +17% and +3%. Part of that is the measurements', as two of one compound differ by 13% on average, in the 39 that have several. In rev-vdW-DF2 the change between 92 like pairs was off by 14 kJ/mol (81% of its mean size), with the right sign in 40 of the 53 changes of 10 kJ/mol or more. On 29, the kelvins at which a measured pressure is reached were off by 8%, 12%, 8% and 12%, in that order of methods, and the pressures by a mean 1.0, 1.6, 1.0 and 1.7 powers of ten. For the 16 metal-organics, hypothetical packings included, log10 of the calculated pressure over the measured one averaged +1.2, +1.9, +0.1 and +2.4, and 9 M(acac)3's entropies of sublimation were 12 to 20% too high, which r²SCAN+rVV10's high enthalpies offset. Hypothetical packings were off by 24% in 25 enthalpies and 15% in 6 temperatures, in rev-vdW-DF2. The worst temperature, ZrBr4's, was off by -44%."], "members": [{"member": "Ti(C11H20N3)(iPr-guan)(NMe2)2 in P2_12_12_1, COD 4344723", "rev-vdW-DF2": 148.4, "r²SCAN-D4": 127.9, "r²SCAN+rVV10": 152.9, "PBE0-D4": 118.4}, {"member": "Zr(C11H20N3)(iPr-guan)(NMe2)2 in P2_12_12_1, hypothetical, packed as its analogue in COD 4344723", "rev-vdW-DF2": 148.5, "r²SCAN-D4": 128.7, "r²SCAN+rVV10": 153.1, "PBE0-D4": 119.3}, {"member": "Hf(C11H20N3)(iPr-guan)(NMe2)2 in P2_12_12_1, hypothetical, packed as its analogue in COD 4344723", "rev-vdW-DF2": 148.9, "r²SCAN-D4": 127.9, "r²SCAN+rVV10": 153.5, "PBE0-D4": 118.8}], "agreement": {"margin": 2.0, "all methods": {"on_each_member's_sign": {"agree": 3, "disagree": 0}, "on_each_pair's_order": {"agree": 0, "disagree": 0, "too_close_to_tell": 3}}, "r²SCAN-D4 against rev-vdW-DF2": {"on_each_member's_sign": {"agree": 3, "disagree": 0}, "on_each_pair's_order": {"agree": 0, "disagree": 0, "too_close_to_tell": 3}, "mean_difference": -20.4, "mean_absolute_difference_as_percent_of_the_mean_size": 13.8, "mean_absolute_difference_in_changes_between_members_as_percent_of_their_mean_size": null}, "r²SCAN+rVV10 against rev-vdW-DF2": {"on_each_member's_sign": {"agree": 3, "disagree": 0}, "on_each_pair's_order": {"agree": 0, "disagree": 0, "too_close_to_tell": 3}, "mean_difference": 4.57, "mean_absolute_difference_as_percent_of_the_mean_size": 3.1, "mean_absolute_difference_in_changes_between_members_as_percent_of_their_mean_size": null}, "PBE0-D4 against rev-vdW-DF2": {"on_each_member's_sign": {"agree": 3, "disagree": 0}, "on_each_pair's_order": {"agree": 0, "disagree": 0, "too_close_to_tell": 3}, "mean_difference": -29.8, "mean_absolute_difference_as_percent_of_the_mean_size": 20.0, "mean_absolute_difference_in_changes_between_members_as_percent_of_their_mean_size": null}}}]}